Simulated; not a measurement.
{"formula": "BP", "space_group": "F-43m", "property": "the electronic and static permittivities, Born charges and optical vibrations at Γ", "method": {"name": "the dielectric response, starting from the crystal as relaxed in r²SCAN+D4", "program": "our DFT code", "run_in": "r²SCAN+D4", "as_run": ["Our DFT code calculated the response to a field by perturbation theory in r²SCAN, and the vibrations at Γ from displacements in r²SCAN+D4, for the relaxed crystal."], "by_quantity": ["birefringence: r²SCAN, of the electrons alone, at long wavelengths; in size", "electronic permittivity: r²SCAN", "refractive index: r²SCAN, of the electrons alone, at long wavelengths"], "in_general": "Perturbation theory gives the electronic permittivity and, except in most magnets, the Born charges. Where it can't take the ground state's functional, another stands in. Harmonic vibrations give the ions' part. Against measurements, r²SCAN's electronic permittivity was typically 5% off (HSE06's 2%), at worst 31% high or 66% low, and the top frequency 3%. Across 120 crystals, r²SCAN's static permittivity was typically 4% off below 20, and 21% above. Our DFT code gives the electrons' response and force constants. A repeat uses VASP. Our own scripts take slopes where runs give only forces or Berry phases, impose symmetry and sum rules, find the modes, and apply Gonze and Lee's formulas."}, "notes": ["Our DFT code calculated the response to a field by perturbation theory in r²SCAN, and the vibrations at Γ from displacements in r²SCAN+D4, for the relaxed crystal."], "values": {"electronic_permittivity": "8.74 (in r²SCAN)", "static_permittivity": 8.8, "refractive_index": "2.956 (in r²SCAN)", "birefringence": "0 (in r²SCAN)", "lowest_optical_vibration_at_Γ_in_cm⁻¹": 828, "highest_vibration_at_Γ_without_the_longitudinal_shift_in_cm⁻¹": 828, "highest_vibration_at_Γ_with_the_longitudinal_shift_in_cm⁻¹": 832}, "structure": {"cell": {"a": 4.521}, "sites": [["B", "4a", 0, 0, 0], ["P", "4c", 0.25, 0.25, 0.25]], "relaxed_in": "r²SCAN+D4", "starting_structure": "a measured one from the Crystallography Open Database"}, "notes_on_the_results": {"notes": ["Electronic permittivity ε∞, with the ions held: 8.74. Well below the gap and above the vibrations, the mean gives a refractive index of 2.956.", "Born charges in e, as means over directions: B −0.50, P +0.50.", "Static permittivity, with the ions free and the cell held: 8.83. The ions' part comes from the vibration at 828 cm⁻¹, whose kinetic energy is 74% B and 26% P.", "Optical vibrations at Γ, without the longitudinal shift, in cm⁻¹: 828* (×3). Those marked * are infrared-active. With the field that a long polar wave brings, the highest frequency in any direction is 832 cm⁻¹."]}, "run_times": {"this_calculation": ["Our DFT code, r²SCAN+D4 finite-difference Γ-point phonons with their ground state (2 atoms, 7×7×7 k-mesh): 3 s on 4 vCPUs (Intel Xeon).", "Our DFT code, r²SCAN DFPT permittivity and Born charges with their ground state (2 atoms, 7×7×7 k-mesh, 8×8×8 k-mesh for the field's response in a reduced basis): 7 s on 4 vCPUs (Intel Xeon).", "Together these used 40 vCPU-seconds."]}}